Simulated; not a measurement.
{"formula": "Sr3Cu4Sb4", "space_group": "Immm", "property": "Mössbauer parameters", "of": {"nucleus": "121Sb"}, "method": {"name": "r²SCAN", "program": "dft", "known_error": "In our tests its isomer shifts missed 16 measured ones by 0.5 mm/s on average, and its quadrupole couplings missed 83 measured ones of various elements, three of them Sb's, by 10% in the median."}, "notes": ["The parameters are for atoms at rest. Velocities are for the γ ray of 37.13 keV. The coupling is eQVzz, for the ground level's tabulated quadrupole moment Q of −543 mb (Stone, IAEA, INDC(NDS)-0833, 2021). A site's number counts its element's sites in the structure's order.", "The isomer shift is against InSb, from the density at the nucleus by a straight line that is fitted to the measured shifts of 16 sites. In our tests that line put InSb itself at +0.47 mm/s, and not at zero. How well it ranks similar crystals hasn't been tested.", "Spin–orbit coupling is left out, which can move the gradients at and beside Sb. In our tests it moved some heavy elements' by next to nothing, and Bi's in Bi₂Se₃ by over half."], "values": {"sites": {"Sb1": {"isomer_shift_mm_per_s": 0.94, "quadrupole_coupling_mm_per_s": -14.63, "Vzz_1e21_V_per_m2": 33.4, "asymmetry": 0.73, "Vzz_axis": "along b (towards a neighbouring Sb)"}, "Sb2": {"isomer_shift_mm_per_s": 1.26, "quadrupole_coupling_mm_per_s": 7.03, "Vzz_1e21_V_per_m2": -16.0, "asymmetry": 0.17, "Vzz_axis": "along c"}}, "mean_isomer_shift_mm_per_s": 1.1}, "structure": {"cell": {"a": 4.749, "b": 7.089, "c": 15.228}, "sites": [["Sr", "2a", 0, 0, 0], ["Sr", "4j", 0.5, 0, 0.3676], ["Cu", "8l", 0, 0.3224, 0.3331], ["Sb", "4h", 0, 0.2027, 0.5], ["Sb", "4i", 0, 0, 0.2195]], "relaxed_in": "r²SCAN", "starting_structure": "a calculated one from the Open Quantum Materials Database"}, "ground_state": {"method": "r²SCAN", "program": "dft", "energy_above_hull_meV_per_atom": 67, "magnetic_order": "none"}, "notes_on_the_results": {"notes": ["By Löwdin's projections, Sb1's valence shell holds 1.48 s and 3.78 p electrons, of which the p orbital along the axis of Vzz holds 1.01 electrons, and the two across it 1.39 each on average; Sb2's valence shell holds 1.55 s and 4.00 p electrons, of which the p orbital along the axis of Vzz holds 1.40 electrons, and the two across it 1.30 each on average. These counts move charge from anions to cations, so they compare only between sites with like neighbours, and to about 0.03 electron. In our tests such counts followed large changes of a gradient, but not always those of about 10%. In a few test crystals an s electron was worth about −19 mm/s of shift, and a p electron +1."]}, "run_times": {"this_property": ["r²SCAN single point with electric field gradients, 2 runs (11 atoms): 13 s (432 k-points) and 22 s (960 k-points) on 16 vCPUs (Intel Xeon).", "r²SCAN single point (11 atoms, 432 k-points): 22 s on 16 vCPUs (Intel Xeon).", "Together these used 15 vCPU-minutes."]}}